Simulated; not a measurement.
{"formula": "Gd4O4Se3", "space_group": "Amm2", "property": "Bader charges", "method": {"name": "r²SCAN, with Bader's analysis of the density", "program": "our DFT code", "known_error": "In our tests on over 100 crystals, our DFT code's and VASP's mean charges of an element differed by 0.01 e in the median, and by about 0.3 e at most, in perchlorates, where our DFT code's match a calculation with all the electrons."}, "notes": ["Sites are numbered by element in the order of the structure's list, and are given only where an element's atoms differ by 0.05 e or more.", "A Bader charge is not an oxidation state: in a salt it's usually smaller, and in an alloy it also counts how the atoms share the space.", "Our own script averages the atoms' charges, and gives any maximum of the density on a bond between two like atoms of a non-metal or metalloid to those atoms.", "The remaining notes are on the crystal's structure and ground state.", "The gap in r²SCAN is typically 20 to 30% too narrow, by our tests.", "r²SCAN can choose the wrong magnetic order, or give one to a crystal that really has none."], "structure": {"cell": {"a": 8.355, "b": 3.899, "c": 12.6}, "sites": [["Gd", "2a", 0, 0, 0], ["Gd", "2b", 0.5, 0, 0.0169], ["Gd", "4c", 0.2371, 0, 0.6801], ["O", "2a", 0, 0, 0.5869], ["O", "2b", 0.5, 0, 0.6146], ["O", "4c", 0.2444, 0, 0.0848], ["Se", "2a", 0, 0, 0.3108], ["Se", "4c", 0.3525, 0, 0.3535]], "relaxed_in": "r²SCAN", "starting_structure": "a calculated one, made by putting other elements into a structure from the Materials Project or the Crystallography Open Database and relaxing it with the learned potential PET-OMat"}, "values": {"mean_charges_e": {"Gd": 2.07, "O": -1.38, "Se": -0.92}, "charges_of_unlike_sites_e": {"Se1": -1.2, "Se2": -0.78}, "mean_basin_volumes_Å3": {"Gd": 15.6, "O": 13.7, "Se": 29.3}}, "ground_state": {"method": "r²SCAN", "program": "our DFT code", "energy_above_hull_meV_per_atom": 0, "magnetic_order": "ferrimagnetic"}, "notes_on_the_results": {"notes": ["The remaining notes are on the crystal's structure and ground state.", "Its opposed Gd moments are equal, as in an antiferromagnet, and it counts as ferrimagnetic only because no symmetry relates their sites."]}, "run_times": {"this_property": ["Our DFT code, r²SCAN single point with Bader charges (11 atoms, 240 k-points, spin-polarised): 33 s on 16 vCPUs (AMD EPYC)."]}}